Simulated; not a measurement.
{"formula": "Ba2MnReO6", "space_group": "Fm-3m", "property": "magnetocrystalline anisotropy and orbital moments", "method": {"name": "r²SCAN with spin–orbit coupling, by second variation with a local stand-in for r²SCAN's exchange–correlation kernel in the spins' response", "program": "dft", "known_error": "On 20 ferromagnetic metals in our tests, given their measured structures and orders, it had the measured easy direction for 15 and the anisotropy constant within a factor of two for 10, but another order can reverse its sign."}, "notes": ["The finest k-mesh has 343 points, with 84 empty bands and a smearing of 0.1 eV.", "In the calculated order, spins are opposed in all of the Mn–Re pairs at 4.09 Å and in none of the Mn–Mn pairs at 5.79 Å. The real crystal's pattern can be another.", "The remaining notes are on the crystal's structure and ground state.", "The magnetic orders were compared without spin–orbit coupling, which is strong on Re, and can change which is lowest.", "r²SCAN+U can choose the wrong magnetic order, or give one to a crystal that really has none."], "caution": "The crystal's structure or ground state is in some doubt; see the notes after the results.", "values": {"anisotropy_constant_MJ_per_m3": null}, "structure": {"cell": {"a": 8.183}, "sites": [["Ba", "8c", 0.25, 0.25, 0.25], ["Mn", "4a", 0, 0, 0], ["Re", "4b", 0.5, 0.5, 0.5], ["O", "24e", 0.2652, 0, 0]], "relaxed_in": "r²SCAN+U (U = 1.7 eV on Mn)", "starting_structure": "a calculated one from the Materials Project"}, "ground_state": {"method": "r²SCAN+U", "program": "dft", "energy_above_hull_meV_per_atom": 0, "magnetic_order": "ferrimagnetic"}, "notes_on_the_results": {"notes": ["None of the figures below is given as a value, since it is an oxide or a halide that comes out as a metal, which is often false and then spoils the anisotropy.", "Spin–orbit coupling is added to the collinear state by second variation. In r²SCAN the spin moments within atomic spheres are Mn 4.13, Re −0.37 μB. This calculation leaves out the U, so its moments and gap differ from the ground state's. The net spin moment gives μ₀M = 0.34 T.", "Orbital moments within atomic spheres, in second variation, with the spins along a, and positive where parallel to the atom's spin: Mn 0.030; Re −0.215; O 0.005 μB.", "The remaining notes are on the crystal's structure and ground state.", "The crystal comes out as a metal with its U, which suits insulators: a U favours moments, and an order of charges or orbitals that would open a gap can be missed."]}, "run_times": {"this_property": ["r²SCAN single point with force-theorem magnetic anisotropy (10 atoms, 7×7×7 k-mesh, spin-polarised): 34 s on 4 vCPUs (AMD EPYC)."]}}